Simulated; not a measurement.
{"formula": "Sr2CaPN", "space_group": "P4/mmm", "property": "Bader charges", "method": {"name": "r²SCAN, with Bader's analysis of the density", "program": "our DFT code", "known_error": "In our tests on over 100 crystals, our DFT code's and VASP's mean charges of an element differed by 0.01 e in the median, and by about 0.3 e at most, in perchlorates, where our DFT code's match a calculation with all the electrons."}, "notes": ["A Bader charge is not an oxidation state: in a salt it's usually smaller, and in an alloy it also counts how the atoms share the space.", "Our own script averages the atoms' charges, and gives any maximum of the density on a bond between two like atoms of a non-metal or metalloid to those atoms."], "structure": {"cell": {"a": 5.053, "c": 4.723}, "sites": [["Sr", "2e", 0, 0.5, 0.5], ["Ca", "1a", 0, 0, 0], ["P", "1c", 0.5, 0.5, 0], ["N", "1b", 0, 0, 0.5]], "relaxed_in": "r²SCAN", "starting_structure": "a calculated one from the Alexandria database"}, "values": {"mean_charges_e": {"Sr": 1.39, "Ca": 1.4, "P": -2.13, "N": -2.04}, "mean_basin_volumes_Å3": {"Sr": 19.6, "Ca": 15.2, "P": 47.0, "N": 19.3}}, "ground_state": {"method": "r²SCAN", "program": "our DFT code", "energy_above_hull_meV_per_atom": 64, "magnetic_order": "none"}, "notes_on_the_results": {"notes": ["The remaining notes are on the crystal's structure and ground state.", "At its size, the gap in r²SCAN is typically 20 to 40% too narrow, by our tests, and can be under half the real one."]}, "run_times": {"this_property": ["Our DFT code, r²SCAN single point with Bader charges (5 atoms, 320 k-points): 7 s on 4 vCPUs (AMD EPYC)."]}}